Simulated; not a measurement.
{"formula": "Sc6Zn2Al", "space_group": "Immm", "property": "magnetic ground state among collinear orders", "method": {"name": "r²SCAN", "program": "dft", "known_error": "On metals with no moment on V to Ni or in an f shell in our tests, it told rightly whether a magnet has a net moment or is an antiferromagnet in 4 of 7, gave moments to 7 of 18 that have no magnetic order, and made weak magnets' moments several times too large. Its competing phases and elements may have used any of our builds. Put on one zero, their energies agreed within 0.13 meV per atom in nine of ten, but about one magnetic run in fifty ended in another state."}, "values": {"magnetic_order": "none", "kind_of_order_is_decided_in_this_method": true, "net_moment_μB_per_formula_unit": 0.0}, "structure": {"cell": {"a": 8.959, "b": 9.167, "c": 9.369}, "sites": [["Sc", "8l", 0, 0.2188, 0.1814], ["Sc", "8m", 0.2989, 0, 0.2438], ["Sc", "8n", 0.3183, 0.2711, 0], ["Zn", "4e", 0.1404, 0, 0], ["Zn", "4i", 0, 0, 0.3709], ["Al", "2b", 0, 0.5, 0.5], ["Al", "2d", 0.5, 0, 0.5]], "relaxed_in": "r²SCAN", "starting_structure": "a calculated one from the Alexandria database"}, "ground_state": {"method": "r²SCAN", "program": "dft", "energy_above_hull_meV_per_atom": 58}, "notes_on_the_results": {"notes": ["No lower state came from starting with parallel or opposed spins."]}}